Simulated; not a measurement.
{"formula": "CaMg2In3", "space_group": "P6_3/mmc", "property": "electric field gradients and quadrupole couplings", "method": {"name": "r²SCAN", "program": "dft", "known_error": "In our tests on 74 crystals, 83 quadrupole couplings of various elements lay typically 10% from the measured ones, and within 25% four times in five, though small ones can be far off."}, "notes": ["The gradients are for atoms at rest. Vzz is the tensor's principal value of largest size. A coupling is the size of eQVzz/h, for the isotope's tabulated quadrupole moment Q (Stone, IAEA, INDC(NDS)-0833, 2021). A site's number counts its element's sites in the structure's order.", "Spin–orbit coupling is left out, which can move the gradients at and beside In. In our tests it moved some heavy elements' by next to nothing, and Bi's in Bi₂Se₃ by over half."], "caution": "Some of these results are doubtful; see the notes after them.", "structure": {"cell": {"a": 5.111, "c": 13.345}, "sites": [["Ca", "2b", 0, 0, 0.25], ["Mg", "4f", "1/3", "2/3", 0.0927], ["In", "2a", 0, 0, 0], ["In", "4f", "1/3", "2/3", 0.6388]], "relaxed_in": "r²SCAN", "starting_structure": "a calculated one from the Alexandria database"}, "values": {"sites": {"Ca": {"Vzz_1e21_V_per_m2": -0.39, "asymmetry": 0.0, "isotope": "43Ca", "quadrupole_coupling_size_MHz": 0.388, "highest_NQR_line_MHz": 0.083}, "Mg": {"Vzz_1e21_V_per_m2": 0.98, "asymmetry": 0.0, "isotope": "25Mg", "quadrupole_coupling_size_MHz": 4.7, "highest_NQR_line_MHz": 1.41}, "In1": {"Vzz_1e21_V_per_m2": -4.27, "asymmetry": 0.0, "Vzz_axis": "along c (towards a neighbouring Ca)", "isotope": "115In", "quadrupole_coupling_size_MHz": 79.8, "highest_NQR_line_MHz": 13.3}, "In2": {"Vzz_1e21_V_per_m2": 3.66, "asymmetry": 0.0, "Vzz_axis": "along c (along its bonds to In and Mg)", "isotope": "115In", "quadrupole_coupling_size_MHz": 68.3, "highest_NQR_line_MHz": 11.4}}}, "ground_state": {"method": "r²SCAN", "program": "dft", "energy_above_hull_meV_per_atom": 89, "magnetic_order": "none"}, "notes_on_the_results": {"notes": ["By Löwdin's projections, In1's p orbital along the axis of Vzz holds 0.81 electrons, and the two across it 0.78 each on average; In2's p orbital along the axis of Vzz holds 0.83 electrons, and the two across it 0.97 each on average. These counts move charge from anions to cations, so they compare only between sites with like neighbours, and to about 0.03 electron. In our tests an imbalance of under 0.2 electron followed the gradient poorly.", "At Ca and Mg, a coarser mesh of k-points may change the gradient by up to a quarter, or by 0.04 × 10²¹ V/m² where it is small."]}, "run_times": {"this_property": ["r²SCAN single point with electric field gradients (12 atoms, 845 k-points): 10 s on 16 vCPUs (AMD EPYC).", "r²SCAN single point with electric field gradients (12 atoms, 400 k-points): 18 s on 4 vCPUs (AMD EPYC).", "r²SCAN single point (12 atoms, 400 k-points): 28 s on 4 vCPUs (AMD EPYC).", "Together these used 5.7 vCPU-minutes."]}}